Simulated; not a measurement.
{"formula": "CsCdInTe3", "space_group": "C2/c", "property": "relaxed structure and ground state", "method": {"name": "revPBE+D3", "program": "dft", "in_general": "The crystal is relaxed with density functional theory in a plane-wave PAW code, using revPBE+D3, with spin. That is revPBE, a GGA functional, with the D3(BJ) correction for dispersion forces. DFT starts from a learned potential's guess (PET-MAD or PET-OMat) where that lies near the starting structure, and from the starting structure too where the guess goes far. A few collinear magnetic orders are tried wherever a moment survives, and the relaxation keeps the starting symmetry unless such an order lowers it. All this is at 0 K, for perfectly ordered crystals, without zero-point energy, spin–orbit coupling or a Hubbard U.", "caveats": ["Spin–orbit coupling, which is left out, may narrow this gap. In our tests on 257 tellurides, pooled over methods from PBE and r²SCAN to hybrids and G₀W₀, it took 0.2 eV off the gap in the median, and up to 0.6."]}, "structure": {"cell": {"a": 12.535, "b": 12.534, "c": 24.466, "beta": 100.57}, "sites": [["Cs", "8f", 0.0643, 0.3364, 0.0738], ["Cs", "8f", 0.1843, 0.0866, 0.4255], ["Cd", "4e", 0, 0.4658, 0.25], ["Cd", "4e", 0, 0.9629, 0.25], ["Cd", "8f", 0.2478, 0.2858, 0.7482], ["In", "8f", 0.0479, 0.2846, 0.8789], ["In", "8f", 0.203, 0.0337, 0.6211], ["Te", "8f", 0.0428, 0.1507, 0.5488], ["Te", "8f", 0.0873, 0.1033, 0.179], ["Te", "8f", 0.1103, 0.4236, 0.6773], ["Te", "8f", 0.1384, 0.328, 0.3235], ["Te", "8f", 0.1641, 0.1482, 0.8202], ["Te", "8f", 0.207, 0.4004, 0.952]], "relaxed_in": "revPBE+D3", "starting_structure": "a measured one from the Crystallography Open Database", "before_relaxation": {"space_group": "C2/c", "cell": {"a": 12.523, "b": 12.517, "c": 24.441, "beta": 97.38}, "sites": [["Cs", "8f", 0.0813, 0.3122, 0.0762], ["Cs", "8f", 0.1681, 0.0627, 0.4238], ["Cd", "4e", 0, 0.4395, 0.25], ["Cd", "4e", 0, 0.9357, 0.25], ["Cd", "8f", 0.2478, 0.3127, 0.75], ["In", "8f", 0.0321, 0.3124, 0.8782], ["In", "8f", 0.218, 0.0625, 0.6221], ["Te", "8f", 0.0756, 0.1875, 0.552], ["Te", "8f", 0.0979, 0.0718, 0.1795], ["Te", "8f", 0.1172, 0.4477, 0.6793], ["Te", "8f", 0.1331, 0.3033, 0.3205], ["Te", "8f", 0.1525, 0.1774, 0.8206], ["Te", "8f", 0.1746, 0.4374, 0.9479]]}}, "values": {"volume_Å3_per_atom": 39.36, "density_g_per_cm3": 5.22, "formation_energy_eV_per_atom": -0.543, "band_gap_eV": 1.38, "least_direct_gap_eV": 1.38, "magnetic_order": "none"}, "measured": ["Measured at an unlisted temperature: a = 12.523 Å, b = 12.517 Å, c = 24.441 Å and β = 97.38° (Li et al., Chemistry of Materials, 2013; COD 4001777). The relaxed volume is 0.5% smaller. In the measured cell, the relaxed fractional coordinates put the farthest atom 0.61 Å from its measured place."], "notes_on_the_results": {"notes": ["Relaxed CsCdInTe₃: space group C2/c, 48 atoms in the primitive cell, 39.36 Å³ per atom, 5.22 g/cm³", "Neighbours: Cs1 and Cs2 have 8 Te at 3.83 to 4.71 Å and 2 Cs at 4.42 to 4.44 Å. Cd1, Cd2 and Cd3 have 4 Te at 2.80 to 2.84 Å [CdTe₄ tetrahedron, angles 102 to 121°]. In1 and In2 have 4 Te at 2.79 to 2.83 Å [InTe₄ tetrahedron, angles 103 to 122°]. Te1 and Te6 have 2 In at 2.82 to 2.83 Å (103 to 104° apart) and 4 Cs at 3.83 to 4.71 Å. Te2, Te3, Te4 and Te5 have 1 In at 2.79 to 2.81 Å, 2 Cd at 2.80 to 2.84 Å and 2 Cs at 3.87 to 3.92 Å.", "DFT ends in this structure from a learned potential's guess, which lay near the starting structure.", "Formation energy: −0.543 eV per atom, from bcc Cs (space group Im-3m), hcp Cd (space group P6_3/mmc), fcc In (space group Fm-3m, not its usual form) and trigonal Te (space group P3_121).", "Magnetism: no moments survive from a start with parallel spins.", "Band gap (revPBE+D3): 1.38 eV, direct, at Γ. The valence bands are as high at a point near k = (0.17, 0.17, 0), to within 0.01 eV. Spin–orbit coupling, which is left out, may narrow this gap. In our tests on 257 tellurides, pooled over methods from PBE and r²SCAN to hybrids and G₀W₀, it took 0.2 eV off the gap in the median, and up to 0.6. Here k is in the reciprocal axes of the conventional cell."]}, "run_times": {"this_calculation": ["The learned potential PET-MAD, first guess at the structure, which DFT may not use (48 atoms): 14 s on 4 vCPUs (AMD EPYC).", "revPBE+D3 single point (48 atoms, 9 k-points, spin-polarised): 56 s on 16 vCPUs (Intel Xeon).", "revPBE+D3 relaxation, 2 runs (48 atoms): 34 s (24 k-points, 2 steps) and 1.8 min (9 k-points, 14 steps) on 16 vCPUs.", "revPBE+D3 single point with band energies, 3 runs (48 atoms, 9 k-points): from 35 s (bands at 12 k-points) to 1.8 min (bands at 26 k-points) on 16 vCPUs (Intel Xeon), summing to 3.6 min.", "s-dftd3, D3 dispersion energies at several volumes (48 atoms): 1 s on 4 vCPUs (AMD EPYC).", "Together these used 1.8 vCPU-hours."]}}